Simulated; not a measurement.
{"fragment": "Ti(NH3)Br3", "formula": "TiH3NBr3", "face": "TiN(100)", "about": "Part of a network of reactions for the thermal atomic layer deposition of TiN on itself. The slab was cut from the crystal at rev-vdW-DF2's lattice (a = 4.230 Å), and is 6.4 Å thick, with its lowest 50% of atoms held and N and Ti outermost. In rev-vdW-DF2 it had the lowest surface energy of 6 endings with the film's own formula, of 6 low-index faces that aren't polar, each in its smallest cell. In rev-vdW-DF2's tests of this slab with Cl, CO and an adatom, a finer k-mesh than the energies' moved an energy of adsorption by up to 0.03 eV (1.4%), a wider cell (where the site was the same) by 0.010 eV (0.5%), and more held layers by 0.12 eV (6.2%), where the percentages are of those energies' mean size. Its low work function can bring the program's warning of density in the vacuum, but 7.5 Å more vacuum moved the energies of NH₃, NH₂ and Br by under 0.001 eV (0.1% of their binding). Vibrations are taken on a rigid slab, so by the reduced mass the stretch of a bond to one of its N, other than H's, can be a quarter or more too low.", "method": "Plane-wave PAW DFT. rev-vdW-DF2 made the structures and vibrations, from starts that learned potentials proposed, and r²SCAN+rVV10, optB88-vdW and RPBE are single points on those structures. optB88-vdW is close kin to rev-vdW-DF2, so their agreement shows little, and RPBE has no dispersion, so it binds large fragments too weakly. A star marks what is adsorbed. Each fragment is alone in its cell on a clean face, where a film that grows is crowded and rough. Energies are electronic, with no zero-point energy unless they say so. The slab is Ti48N48, with its lowest 48 atoms held, in a cell of 1.07 nm² by 25 Å, with a dipole correction. Its k-mesh is 2×2 shifted for structures and 3×3 for energies, which are extrapolated from a Gaussian smearing of 0.2 eV. Each energy had a search for lower electronic states. rev-vdW-DF2's also tested for a magnet, and the other methods have spin only where it found one. Free molecules and solids were relaxed in rev-vdW-DF2 too, in cells and meshes of their own, and each method has one cutoff for them and the slab. Atoms count as bonded within 1.22 times the sum of their covalent radii plus 0.1 Å, and hollows of different stacking aren't told apart. Wavenumbers are with the slab held still, so by the reduced mass the stretch of a bond to one of its atoms is too low, by up to about half where that atom is much the lighter.", "search": "The learned potential PET-MAD relaxed 112 starts, which were made by docking it at random sites. It then tried 96 changes to the lowest. Another learned potential relaxed 144 more starts. DFT relaxed 3 of the proposed structures.", "known_errors": ["Against 9 binding energies of H, O and small molecules on Ru, Rh and Ir, derived from measurements, the mean absolute error was 0.33 eV (29% of the mean size) in rev-vdW-DF2, 0.49 (43%) in r²SCAN+rVV10, 0.33 (29%) in optB88-vdW and 0.29 (25%) in RPBE. In rev-vdW-DF2, all of them were too strong. RPBE's error is mostly that of NH₃ and two alkanes, which it binds too weakly or not at all. In rev-vdW-DF2, 7 differences between them of over 0.2 eV (0.61 on average) were 25% off, and 100% had the right sign. So rev-vdW-DF2 missed our pass mark (0.2 eV and 25%, with differences under 50% off and 85% right in sign). Trends between faces are barely tested. No measured case had a halogen, a precursor or a large ligand, or was on Mo or a compound.", "In all 26 whole reactions that were checked against tabulated enthalpies (of metal halides, carbonyls and RuO₄), all four methods put the way from the gaseous precursor to the film too far uphill, by a mean 1.6 to 1.9 eV a molecule (47% to 57% of the mean size). Their spread doesn't show this error, and how it's shared among the steps is unknown.", "A random 75 early fragments were searched again, about three times as hard and from another seed. In rev-vdW-DF2 that found a state over 0.1 eV lower (3% of a mean formation energy) in 6 of them, by at most 0.8 eV. The larger ones among them had had about 50 to 65 starts on PET-MAD, where later ones have 112."], "first_starts_that_became_something_else_on_PET-MAD": {"Ti(NH3)Br2* + Br*": 14}, "formation_energy_eV": {"reaction": "Ti(solid) + 3 HBr(g) + NH3(g) → Ti(NH3)Br3* + 1.5 H2(g)", "rev-vdW-DF2": -7.24, "r²SCAN+rVV10": -8.03, "optB88-vdW": -7.6, "RPBE": -5.22, "range": "2.81 eV, 40% of their mean size (0.79 eV without RPBE)", "signs": "agree"}, "in_rev-vdW-DF2": {"bonded": "Ti to 1 N and 4 Ti; Br to 1 Ti (×3); N to 1 Ti", "bonds_to_the_slab_Å": {"Ti1–N(s)": [1.94], "Ti1–Ti(s)": [3.01, 3.02, 3.02, 3.03], "Br2–Ti(s)": [2.76], "Br3–Ti(s)": [2.68], "Br4–Ti(s)": [2.76], "N5–Ti(s)": [2.62]}, "own_bonds_Å": {"Ti1–Br2": 2.54, "Ti1–Br3": 2.54, "Ti1–Br4": 2.54, "Ti1–N5": 2.33, "N5–H6": 1.03, "N5–H7": 1.03, "N5–H8": 1.04}, "bader_charge_e": -0.35, "bader_charges_e": {"Ti1": 1.55, "Br2": -0.64, "Br3": -0.63, "Br4": -0.64, "N5": -1.15, "H6": 0.39, "H7": 0.39, "H8": 0.38}, "work_function_eV": {"clean": 3.17, "with_it": 3.67}, "d_band_centre_of_the_bonded_atoms_when_clean_eV": 0.79, "moment_of_the_cell_μB": 0.41, "largest_move_of_a_slab_atom_Å": 0.17, "wavenumbers_cm-1": "45 55 57 92 99 101 110 118 139 144 161 209 223 277 292 336 573 618 1238 1572 1587 3106 3321 3398", "poses_and_their_eV_above_it_on_the_structures_mesh": [["Ti to 1 N and 4 Ti; Br to 1 Ti (×3); N to 1 Ti", 0.0], ["Ti to 1 N and 4 Ti; Br to 1 Ti (×3)", 0.01]], "structure_Å": "Ti1 0.00 0.00 2.02; Br2 2.42 0.35 2.70; Br3 -0.48 2.42 2.64; Br4 -2.37 -0.61 2.70; N5 0.45 -2.24 2.51; H6 -0.35 -2.46 3.10; H7 1.29 -2.13 3.10; H8 0.62 -3.10 1.94; Ti(s) 2.15 0.47 -0.05; Ti(s) -2.17 -0.39 -0.05; Ti(s) 0.41 -2.08 -0.11; Ti(s) -0.43 2.19 -0.03; N(s) -0.01 0.04 0.08"}, "run_times": ["a search for a fragment's poses with the learned potential PET-MAD (104 atoms): 526 s on 16 vCPUs (AMD EPYC).", "relaxations with a learned potential, and not DFT (104 atoms): 20 s on one shared H100.", "rev-vdW-DF2 relaxation of a slab, 4 runs (96 to 104 atoms): 72 to 711 s each on 16 vCPUs (Intel Xeon).", "rev-vdW-DF2 single point on a slab, with a search for lower electronic states, 2 runs (96 atoms): 53 to 339 s each on 16 vCPUs (AMD EPYC, Intel Xeon).", "r²SCAN+rVV10 single point on a slab, with a search for lower electronic states (96 atoms): 141 s on 16 vCPUs (AMD EPYC).", "optB88-vdW single point on a slab, with a search for lower electronic states (96 atoms): 53 s on 16 vCPUs (AMD EPYC).", "RPBE single point on a slab, with a search for lower electronic states (96 atoms): 125 s on 16 vCPUs (Intel Xeon).", "rev-vdW-DF2 single point on a slab, with a search for lower electronic states, 2 runs (104 atoms): 198 to 647 s each on 32 vCPUs (AMD EPYC, Intel Xeon).", "rev-vdW-DF2 force constants of an adsorbate by finite differences in the DFT code, 2 runs (104 atoms): 540 to 819 s each on 16 vCPUs (AMD EPYC).", "r²SCAN+rVV10 single point on a slab, with a search for lower electronic states (104 atoms): 284 s on 32 vCPUs (AMD EPYC).", "optB88-vdW single point on a slab, with a search for lower electronic states (104 atoms): 599 s on 32 vCPUs (Intel Xeon).", "RPBE single point on a slab, with a search for lower electronic states (104 atoms): 475 s on 32 vCPUs (Intel Xeon)."]}